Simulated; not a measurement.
{"formula": "InGa3Sn3", "space_group": "P6_3/m", "property": "electric field gradients and quadrupole couplings", "method": {"name": "r²SCAN", "program": "dft", "known_error": "In our tests on 74 crystals, 83 quadrupole couplings of various elements lay typically 10% from the measured ones, and within 25% four times in five, though small ones can be far off."}, "notes": ["Spin–orbit coupling is left out, which can move the gradients at and beside In and Sn. In our tests it moved some heavy elements' by next to nothing, and Bi's in Bi₂Se₃ by over half.", "The remaining notes are on the crystal's structure and ground state.", "r²SCAN puts grey tin, the reference for Sn, about 0.1 eV per atom too far below white tin, the metal (against the real difference in Mehl et al., arXiv:2010.07168). So a metal's formation energy can be about 0.1 eV too high for each Sn atom, as our fit to measured intermetallics also finds, with a wide scatter. That changes its energy above the hull only where elemental Sn is a competing phase."], "caution": "Some of these results are doubtful; see the notes after them.", "values": {"sites": null}, "structure": {"cell": {"a": 8.777, "c": 4.942}, "sites": [["In", "2c", "1/3", "2/3", 0.25], ["Ga", "6h", 0.0318, 0.2028, 0.25], ["Sn", "6h", 0.4328, 0.3584, 0.25]], "relaxed_in": "r²SCAN", "starting_structure": "a calculated one from the Alexandria database"}, "ground_state": {"method": "r²SCAN", "program": "dft", "energy_above_hull_meV_per_atom": 196, "magnetic_order": "none"}, "notes_on_the_results": {"notes": ["The gradients are for atoms at rest. Vzz is the tensor's principal value of largest size, in 10²¹ V/m², and η its asymmetry. C_Q is the size of eQVzz/h, for ⁶⁹Ga, which has spin 3/2 and Q = +171 mb (Stone, IAEA, INDC(NDS)-0833, 2021). None is given as a value, since a gradient at Ga didn't settle.", "The gradient at Ga didn't settle, since its Vzz of about +0.27 changes by 0.53 on a coarser mesh of k-points.", "Vzz at other sites: In −0.07, Sn +2.78 (with η = 0.97, so of unsure sign). Vzz at In is unsure, since it changes much with the k-points.", "At another element's site that isn't called unsure, a coarser mesh of k-points may change the gradient by up to a quarter, or by 0.04 × 10²¹ V/m² where it is small.", "The remaining notes are on the crystal's structure and ground state.", "Started from a learned potential's guess instead, DFT relaxes the crystal into another form, with space group P6_3/m and 26.23 Å³ per atom, which is 51 meV per atom lower, and which the energy above the hull doesn't count."]}, "run_times": {"this_property": ["r²SCAN single point with electric field gradients, 2 runs (14 atoms): 12 s (360 k-points) and 21 s (832 k-points) on 16 vCPUs (Intel Xeon)."]}}